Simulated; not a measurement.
{"formula": "MnNi6Zn2", "space_group": "Fmmm", "property": "magnetic ground state among collinear orders", "method": {"name": "r²SCAN", "program": "dft", "known_error": "On metals of V to Ni other than oxides and halides in our tests, it told rightly whether a magnet has a net moment or is an antiferromagnet in 82 of 96, made strong magnets' net moments 14% too large on average, and gave moments to 13 of 22 that have no magnetic order. Its competing phases and elements may have used any of our builds. Put on one zero, their energies agreed within 0.13 meV per atom in nine of ten, but about one magnetic run in fifty ended in another state."}, "notes": ["The moments are spins alone, and a site's is that within a sphere whose radius is about 0.4 of its atom's shortest bond.", "A label such as Ni1 counts that element's sites, in the structure's order.", "Moments that are too large can reverse the polarisation's sign, as they do in iron.", "In our tests r²SCAN made most magnetic metals' net moments too large, a few by over half. A weak moment can be several times too large, and even a large one may not be real."], "caution": "Some of these results are doubtful; see the notes after them.", "structure": {"cell": {"a": 3.633, "b": 10.298, "c": 10.9}, "sites": [["Mn", "4a", 0, 0, 0], ["Ni", "8h", 0, 0.3306, 0], ["Ni", "16m", 0, 0.1713, 0.1654], ["Zn", "8i", 0, 0, 0.3319]], "relaxed_in": "r²SCAN", "starting_structure": "a calculated one from the Alexandria database"}, "values": {"magnetic_order": "ferromagnetic", "kind_of_order_is_decided_in_this_method": true, "net_moment_μB_per_formula_unit": 6.41, "magnetisation_T": 0.73, "site_moments_μB": {"Mn": 3.61, "Ni1": 0.57, "Ni2": 0.49, "Zn": -0.03}, "spin_polarisation_at_fermi_level_percent": -50, "list_of_orders": [{"order": "parallel spins", "energy_meV_per_magnetic_atom": 0}, {"order": "spins opposed in none of the Mn–Mn pairs at 3.63 Å, none at 5.46 Å and half at 5.74 Å", "energy_meV_per_magnetic_atom": 11.2}, {"order": "spins opposed in none of the Mn–Mn pairs at 3.63 Å, none at 5.46 Å and all at 5.74 Å", "energy_meV_per_magnetic_atom": 33}, {"order": "spins opposed in none of the Mn–Mn pairs at 3.63 Å, all at 5.46 Å and all at 5.74 Å", "energy_meV_per_magnetic_atom": 51}, {"order": "spins opposed in all of the Mn–Mn pairs at 3.63 Å, half at 5.46 Å and half at 5.74 Å", "energy_meV_per_magnetic_atom": 83}]}, "ground_state": {"method": "r²SCAN", "program": "dft", "energy_above_hull_meV_per_atom": 71}, "notes_on_the_results": {"notes": ["By their coarse meshes of k-points, the list's energies can be several meV off.", "The polarisation is averaged over about 0.1 eV, and is negative since it favours the minority spin.", "This is the lowest state found from nine collinear starts. The list's distances and energies, per magnetic atom, are from rougher runs with fewer k-points, on the structure relaxed from parallel spins. With the two compared states relaxed and with the full k-points, the best other state of short period (spins opposed in none of the pairs at 3.63 Å, none at 5.46 Å and all at 5.74 Å) lies 31 meV per magnetic atom higher. An order that turns over less often, as with two layers up and two down, or unevenly, as with one spin in four, lies closer to parallel spins, at +12.0 meV per magnetic atom with the full k-points, but isn't counted as the best other state. The list leaves out further states, from +59 up. The atoms that count as magnetic here are all of the Mn and 1/3 of the Ni."]}}